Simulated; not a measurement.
{"formula": "Na2MgPo2", "space_group": "Ibam", "property": "refractive index and optical absorption", "method": {"name": "r²SCAN with spin–orbit coupling, by independent particles, with the shift that would give HSE06's gap without the coupling, and without excitons, local fields or phonons", "program": "our DFT code", "known_error": "In our tests it missed 15 measured gaps of compounds of Tl, Pb or Bi by 0.4 eV on average, mostly too low, and eight refractive indices were 4% too high."}, "notes": ["Each transition is smeared by 0.1 eV, which limits how well an onset is placed.", "The remaining notes are on the crystal's structure and ground state.", "Nearly all the compounds of Po from which the hull is built are copies of like elements' compounds, so a missing competing phase is likelier than usual.", "Without spin–orbit coupling, the gap in r²SCAN+rVV10 of a compound of Pb, Bi or Po can be far wider than the real one, as it is in PbTe and Bi₂Te₃.", "With spin–orbit coupling a gap in r²SCAN+rVV10 is usually too narrow, so it needn't be nearer the real one than the gap without."], "caution": "Some of these results are doubtful; see the notes after them.", "values": {"refractive_index_at_long_wavelengths": 2.54, "electronic_permittivity": 6.43, "refractive_index_at_589_nm": 2.83, "refractive_index_at_589_nm_by_polarisation": {"along a": 2.85, "along b": 2.81, "along c": 2.82}, "birefringence_at_long_wavelengths": 0.055, "birefringence_at_589_nm": 0.047, "abbe_number": null, "onset_of_direct_absorption_at_1_per_μm_eV": 1.3, "onset_above_band_gap_eV": 0.16, "onset_of_direct_absorption_at_10_per_μm_eV": 2.64, "direct_absorption_at_589_nm_per_μm": 5.9, "efficiency_of_an_ideal_solar_cell_0.5_μm_thick_by_direct_absorption_percent": 28.4}, "structure": {"cell": {"a": 7.615, "b": 12.732, "c": 6.727}, "sites": [["Na", "8j", 0.1488, 0.3696, 0], ["Mg", "4a", 0, 0, 0.25], ["Po", "8j", 0.2273, 0.1231, 0]], "relaxed_in": "r²SCAN+rVV10", "starting_structure": "a guess, made by putting other elements into another crystal's structure, with its cell estimated from like compounds, by learned potentials and a fit to DFT's volumes"}, "ground_state": {"method": "r²SCAN+rVV10", "program": "our DFT code", "energy_above_hull_meV_per_atom": 0, "magnetic_order": "none"}, "repeats": [{"of": "an absorption spectrum with spin–orbit coupling", "report": ["Where the record gives no value, any figure that this repeat has for it isn't a value either.", "Optical spectrum by independent particles, in VASP with r²SCAN and spin–orbit coupling, on the structure that r²SCAN+rVV10 relaxed in our DFT code, without excitons, local fields or phonons. It takes from our DFT code what the highest bands add to ε₁. Our own scripts give it the same shift.", "At our DFT code's k-points, r²SCAN's band gap with the coupling is 1.13 eV and its least direct gap 1.13 eV, against 1.09 and 1.09 eV in our DFT code.", "It gives: band gap, 1.18 eV; excess of the least direct gap over the band gap, 0.00 eV; long-wave birefringence by independent particles, 0.055.", "What follows moves so much on a coarser k-mesh that VASP's result doesn't count as converged, and so it is set aside: electronic permittivity by independent particles, 6.34 (6.42 on the coarser).", "In VASP, light of 589 nm lies above the direct gap.", "Above the gap VASP's k-mesh is too coarse for these to count: photon energy at which absorption reaches 1 per μm, 1.60 eV; height of the onset of absorption above the band gap, 0.42 eV; spread of the onset of absorption between polarisations, 0.19 eV; absorption coefficient at 589 nm, 5.26 per μm; limiting solar efficiency of a film 500 nm thick, 22.1%; refractive index at 589 nm, 2.87; birefringence at 589 nm, 0.111.", "The gap in HSE06, which sets the shift, wasn't repeated, and nor was the spectrum above the gap, for which VASP's k-mesh is too coarse."]}], "notes_on_the_results": {"notes": ["Every transition is moved up by 0.04 eV, which without the coupling would make the least direct gap 1.79 eV, as in HSE06. The coupling narrows r²SCAN's least direct gap by 0.65 eV, to 1.09 eV, which the shift makes 1.14 eV. It narrows r²SCAN's band gap by 0.65 eV, and the same change turns the 1.79 eV in HSE06 into 1.14 eV.", "The polarisations' onsets lie close together: their spread, from where one reaches 1 per μm to where all do, is 0.08 eV.", "Up to 8 eV, the mean ε₂, smoothed by 0.1 eV, has a peak of 9.7 at 4.3 eV.", "Light of 589 nm lies above the direct gap, so the index there is the real part of a complex one, which we haven't tested and which can change fast with the wavelength. The mean index rises by 0.2633 from 656 to 486 nm, for an Abbe number of 6.9, which doesn't count, since the crystal absorbs at or near those wavelengths.", "Sunlight (AM1.5G) offers 43.0 mA/cm² above the band gap of 1.14 eV, of which a film 500 nm thick on a mirror, with no reflection at its front, absorbs 36.6. With only the radiative loss of a perfect absorber with that gap, a film's efficiency would be 28.4%.", "Without the coupling, by the same functional and shift, absorption would reach 1 per μm at 1.92 eV, which is 0.13 eV above its band gap of 1.79 eV; the spread between polarisations would be 0.28 eV; at 589 nm the absorption would be 2.6 per μm and the index 2.78; a film's efficiency would be 23.0%."]}, "run_times": {"this_property": ["Our DFT code, r²SCAN single point, 2 runs (10 atoms): 12 s (32 k-points) and 26 s (135 k-points) on 4 vCPUs (Intel Xeon).", "Our DFT code, r²SCAN single point with band energies, 4 runs (10 atoms, 32 k-points): from 18 s (bands at 9 k-points) to 33 s (bands at 57 k-points) on 4 vCPUs (Intel Xeon), summing to 91 s.", "Our DFT code, HSE06 single point with band energies (10 atoms, 32 k-points, bands at 4 k-points): 37 s on 16 vCPUs (Intel Xeon).", "Our DFT code, r²SCAN+SOC single point with band energies (10 atoms, 32 k-points, with a search for the band edges over many further k-points): 2.0 min on 16 vCPUs (Intel Xeon).", "Our DFT code, r²SCAN+SOC single point with independent-particle optics (10 atoms, 75 k-points, 2,025-point k-mesh for the optics, 114 empty bands): 21 min on 32 vCPUs (Intel Xeon).", "Our DFT code, r²SCAN single point with independent-particle optics (10 atoms, 75 k-points, 2,025-point k-mesh for the optics, 57 empty bands): 3.1 min on 16 vCPUs (Intel Xeon).", "Our DFT code, r²SCAN single point with independent-particle optics (10 atoms, 72 k-points, 57 empty bands, k·p interpolation between the k-points): 10 min on 4 vCPUs (Intel Xeon).", "Together these used 14 vCPU-hours."]}}